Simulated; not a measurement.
{"formula": "KAc2AlO5", "space_group": "I4/mcm", "property": "band gap", "method": {"name": "HSE06, without phonons or spin–orbit coupling, but for the values that name the coupling", "program": "dft", "known_error": "In our tests on crystals other than halides to which it gave 4 to 6 eV, HSE06 missed 14 measured band gaps by 0.4 eV on average, nearly always too narrow, and 28 edges of absorption by as much, either way."}, "notes": ["The change that spin–orbit coupling makes to the gap is from HSE06 made self-consistent with it."], "structure": {"cell": {"a": 7.22, "c": 11.052}, "sites": [["K", "4a", 0, 0, 0.25], ["Al", "4b", 0, 0.5, 0.25], ["Ac", "8h", 0.1851, 0.6851, 0], ["O", "4c", 0, 0, 0], ["O", "16l", 0.1293, 0.6293, 0.3567]], "relaxed_in": "r²SCAN", "starting_structure": "a calculated one from the Alexandria database"}, "values": {"band_gap_eV": 5.4, "gap_type": "direct", "valence_top_at": "Γ", "conduction_bottom_at": "Γ", "least_direct_gap_eV": 5.4, "band_gap_with_spin_orbit_eV": 5.26, "least_direct_gap_with_spin_orbit_eV": 5.26}, "ground_state": {"method": "r²SCAN", "program": "dft", "energy_above_hull_meV_per_atom": 43, "band_gap_eV": 4.58, "band_gap_with_spin_orbit_eV": 4.46, "magnetic_order": "none"}, "run_times": {"this_property": ["HSE06 single point with band energies (18 atoms, 16 k-points, bands at 4 k-points): 41 s on 16 vCPUs (Intel Xeon).", "HSE06 single point (18 atoms, 16 k-points): 16 s on 16 vCPUs (Intel Xeon).", "HSE06+SOC single point (18 atoms, 16 k-points): 5.0 min on 32 vCPUs (Intel Xeon).", "Together these used 2.9 vCPU-hours."]}}